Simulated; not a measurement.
{"material": "amorphous SiO₂/largely crystalline HfO₂ with an oxide layer of 50% Mg and 50% Rb", "family": "dipole layers between amorphous silica and largely crystalline hafnia", "design": {"dopant": "Rb", "codopant": "Mg", "share": 50}, "added_cations_1e14_per_cm2": {"Mg": 3.63, "Rb": 3.63}, "method": "Learned potentials made this structure. NEP89 quenched the two films, and PET-MAD relaxed them, and then, with every mass set to 25 u, melted the middle of the stack at 5000 K, held it at 3200 K for 4.5 ps, cooled it to 1400 K in 9 ps and then to 100 K, and relaxed it. r²SCAN at 500 eV (PAW, Γ point, dipole correction) then relaxed it for up to 12 steps, towards 0.12 eV/Å. Atoms tagged 0 stayed where the potentials put them, and those tagged 2 moved as one body. The undoped stacks' and crystalline oxides' values were calculated beforehand in the DFT code, with the same PAW files. A threshold shift is the vacuum step of a blank, which is the same stack with a layer of HfO₂, less this stack's.", "check_against_measurements": "This method missed its check: for six elements, differences between mean shifts were 0.32 V off, where 0.25 was allowed and predicting no change gives 0.44. That supports a large change's direction, and not its size. The other quantities are unchecked. No measured shift was compared for Rb.", "limits": "There is no silicon channel, gate metal or fixed charge, and the layer was put at the interface by hand. The potentials have no explicit long-range electrostatics. PET-MAD's energies favour large dipoles more than r²SCAN's do, so it probably exaggerates differences between layers. The slab's free faces can set its gap. The melt's height is fixed by an assumed volume for each oxide, which the added thickness mostly repeats.", "note": "This is one small glass. Its step scatters from glass to glass by 0.6 to 1.2 V, depending on the layer, so only the mean of many is a prediction. A state's shares are as the DFT code divides it among the atoms, and another division would give other shares.", "zero_of_the_shifts": "The blank only adds HfO₂ to HfO₂, which should shift nothing, yet its vacuum step lies 0.26 ± 0.05 V from that of the stack with no layer, for an unknown cause. So the zero of these shifts is unsure by about that much, and those from the blank were mostly more negative than the measured ones.", "threshold_shift_of_all_cells_V": {"mean": -1.329, "standard_error": 0.092, "cells": 126, "mean_from_the_stack_with_no_layer": -1.071}, "r2SCAN": {"vacuum_step_hafnia_less_silica_eV": 0.438, "slab_gap_eV": 3.849, "highest_filled_state_shares": {"Si": 0.0, "O": 0.96, "Hf": 0.04, "Mg": 0.0, "Rb": 0.0}, "lowest_empty_state_shares": {"Si": 0.19, "O": 0.68, "Hf": 0.02, "Mg": 0.05, "Rb": 0.06}, "threshold_shift_V": -2.132, "largest_force_left_eV_per_angstrom": 0.564, "dopants": {"Mg": {"effective_coordination_number": 3.93, "oxygen_bond_angstrom": 2.004, "share_of_its_oxygens_on_Si": 0.64, "share_of_its_oxygens_on_Hf": 0.5}, "Rb": {"effective_coordination_number": 6.45, "oxygen_bond_angstrom": 2.999, "share_of_its_oxygens_on_Si": 0.74, "share_of_its_oxygens_on_Hf": 0.41}}, "Si_O_Si_bridges": 42, "oxygens_on_one_Si": 12, "O_O_bonds": 0}, "structure_from_the_learned_potentials": {"cell_angstrom": [10.5, 10.5, 29.0], "elements": "Si O O O O O Si O O O O O Si Si O Si O O O Si O O O Si O Si Si Si O O Si Si O Si Si Si O O O Si Si O Si O O Si O O O O O Si O Si O O O O Si O Si O Si O O O O O O O O O O O O O O O Hf Hf O O O O O Hf Hf Hf Hf O O O O O O O Hf O Hf Hf O Hf O Hf Hf O O O O O Hf O O O O O O Hf O O O Hf O O Hf Hf O Hf O O Hf O Hf Hf O Hf O O O O O O Hf Hf Mg Rb O O O Rb Rb Mg O Mg O O Rb Mg", "tags": "11011111001111111000010010000111011000100000100000101010101000101110011111122212122121211121221121222221222111211212211212111112221221221112221111111111111111", "positions_angstrom": [[10.091, 1.273, 11.882], [2.134, 7.937, 12.891], [5.498, 1.942, 7.927], [6.163, 7.27, 14.396], [8.903, 2.187, 12.554], [3.836, 8.101, 9.89], [2.711, 7.034, 9.521], [0.936, 2.035, 12.375], [8.62, 5.064, 6.827], [3.021, 6.167, 8.133], [3.199, 1.73, 16.23], [8.742, 4.611, 11.669], [5.076, 8.884, 10.604], [8.919, 3.762, 13.068], [5.508, 8.47, 12.078], [7.172, 9.125, 18.068], [6.957, 6.383, 11.864], [2.45, 4.68, 5.924], [6.457, 4.384, 8.156], [3.416, 8.642, 6.388], [3.221, 0.674, 7.567], [8.168, 5.85, 9.444], [1.993, 8.897, 7.184], [6.089, 3.212, 7.105], [1.342, 5.218, 15.776], [8.752, 9.887, 7.449], [2.376, 6.126, 6.618], [6.188, 8.374, 7.939], [5.011, 3.895, 6.101], [2.003, 10.172, 10.977], [2.811, 6.528, 12.488], [3.248, 0.613, 11.141], [9.232, 0.253, 6.15], [8.409, 6.157, 11.095], [1.254, 4.504, 14.353], [0.744, 7.982, 7.711], [3.233, 3.182, 7.92], [9.786, 8.64, 7.622], [1.196, 7.656, 9.262], [7.53, 5.58, 7.943], [8.826, 3.444, 6.728], [0.48, 1.343, 7.767], [0.002, 1.269, 6.208], [3.533, 9.895, 5.358], [2.567, 6.165, 10.871], [3.462, 3.5, 6.32], [7.404, 2.807, 6.257], [4.726, 8.61, 7.321], [8.807, 0.345, 8.768], [3.287, 2.171, 5.414], [4.403, 6.264, 12.739], [3.953, 1.818, 8.469], [1.506, 0.501, 14.528], [2.821, 0.724, 5.961], [2.095, 5.274, 13.201], [9.991, 2.781, 5.8], [3.512, 1.857, 10.018], [9.069, 2.975, 8.27], [5.847, 7.081, 12.863], [6.768, 6.92, 7.521], [9.789, 1.638, 8.827], [0.836, 6.633, 6.78], [1.991, 1.663, 13.538], [7.237, 9.408, 7.275], [3.35, 1.343, 12.642], [10.167, 1.835, 10.332], [10.27, 4.323, 13.752], [3.229, 7.18, 5.707], [1.272, 0.677, 5.446], [9.573, 7.199, 11.347], [7.754, 3.796, 14.144], [6.262, 8.64, 9.526], [0.975, 8.798, 19.433], [8.904, 5.322, 19.979], [9.369, 1.687, 19.938], [10.091, 5.276, 23.593], [2.034, 5.282, 23.632], [7.602, 3.534, 21.824], [1.186, 1.73, 16.588], [0.886, 0.026, 23.213], [9.804, 2.143, 15.896], [10.128, 3.526, 21.636], [2.035, 8.776, 23.632], [3.973, 3.914, 17.83], [4.836, 5.288, 23.574], [9.985, 10.276, 19.363], [3.466, 8.781, 22.098], [10.038, 3.549, 19.46], [2.338, 4.888, 18.429], [3.721, 8.72, 19.956], [4.837, 1.787, 23.576], [5.93, 1.795, 18.865], [10.128, 7.028, 21.636], [4.877, 7.033, 21.616], [6.243, 9.252, 19.432], [6.146, 5.316, 19.305], [8.719, 5.284, 22.12], [6.433, 1.822, 15.825], [8.718, 1.784, 22.12], [0.886, 7.029, 23.215], [7.604, 7.036, 21.825], [6.127, 0.036, 23.208], [4.836, 8.785, 23.572], [2.469, 8.772, 18.017], [0.888, 3.528, 23.215], [2.348, 0.028, 21.814], [4.876, 3.531, 21.62], [0.892, 0.287, 17.876], [6.32, 9.611, 16.771], [3.643, 5.345, 19.942], [6.128, 3.535, 23.207], [8.718, 3.665, 17.975], [4.243, 9.636, 15.104], [7.276, 5.286, 23.637], [3.665, 1.913, 20.048], [2.35, 3.531, 21.818], [10.091, 8.784, 23.592], [4.814, 0.637, 16.249], [7.052, 4.805, 16.512], [2.038, 1.777, 23.632], [8.565, 9.921, 17.96], [6.128, 7.036, 23.204], [1.096, 3.209, 18.08], [1.99, 3.038, 14.45], [5.167, 7.237, 19.382], [7.835, 5.576, 18.119], [1.707, 6.772, 18.175], [3.467, 1.78, 22.1], [7.278, 1.787, 23.642], [7.6, 0.037, 21.826], [5.014, 3.522, 19.425], [7.276, 8.787, 23.638], [3.466, 5.283, 22.1], [4.814, 0.296, 19.558], [2.348, 7.031, 21.813], [8.718, 8.786, 22.119], [9.048, 8.585, 20.058], [1.659, 8.485, 16.191], [0.895, 5.083, 19.843], [4.875, 0.034, 21.619], [10.096, 1.778, 23.589], [10.126, 0.024, 21.633], [10.479, 6.976, 19.56], [7.957, 3.054, 16.059], [2.41, 9.22, 14.541], [0.842, 4.254, 10.307], [3.851, 10.316, 17.894], [6.969, 7.473, 18.029], [4.231, 7.513, 17.644], [6.353, 2.904, 11.038], [4.717, 4.349, 15.164], [0.636, 6.855, 16.5], [4.711, 10.437, 10.778], [5.311, 8.127, 15.93], [9.596, 6.643, 17.743], [9.903, 10.237, 12.13], [8.503, 10.171, 14.756], [0.524, 8.737, 11.53]]}, "structure_after_r2SCAN": {"cell_angstrom": [10.5, 10.5, 29.0], "elements": "Si O O O O O Si O O O O O Si Si O Si O O O Si O O O Si O Si Si Si O O Si Si O Si Si Si O O O Si Si O Si O O Si O O O O O Si O Si O O O O Si O Si O Si O O O O O O O O O O O O O O O Hf Hf O O O O O Hf Hf Hf Hf O O O O O O O Hf O Hf Hf O Hf O Hf Hf O O O O O Hf O O O O O O Hf O O O Hf O O Hf Hf O Hf O O Hf O Hf Hf O Hf O O O O O O Hf Hf Mg Rb O O O Rb Rb Mg O Mg O O Rb Mg", "tags": "11011111001111111000010010000111011000100000100000101010101000101110011111122212122121211121221121222221222111211212211212111112221221221112221111111111111111", "positions_angstrom": [[10.222, 1.152, 11.809], [2.218, 7.756, 12.845], [5.498, 1.942, 7.927], [6.295, 7.03, 14.312], [9.097, 2.093, 12.522], [3.909, 7.923, 9.946], [2.708, 6.964, 9.535], [1.122, 1.796, 12.289], [8.62, 5.064, 6.827], [3.021, 6.167, 8.133], [3.37, 1.396, 16.06], [8.889, 4.561, 11.605], [5.126, 8.76, 10.6], [9.095, 3.689, 12.956], [5.631, 8.458, 12.087], [7.332, 8.728, 17.945], [7.09, 6.387, 11.769], [2.45, 4.68, 5.924], [6.457, 4.384, 8.156], [3.416, 8.642, 6.388], [3.221, 0.674, 7.567], [8.266, 5.852, 9.383], [1.993, 8.897, 7.184], [6.089, 3.212, 7.105], [1.535, 4.874, 15.755], [8.752, 9.887, 7.449], [2.376, 6.126, 6.618], [6.188, 8.374, 7.939], [5.011, 3.895, 6.101], [2.018, 10.009, 10.89], [2.908, 6.366, 12.427], [3.24, 0.479, 11.035], [9.232, 0.253, 6.15], [8.52, 6.085, 11.027], [1.451, 4.26, 14.28], [0.744, 7.982, 7.711], [3.233, 3.182, 7.92], [9.786, 8.64, 7.622], [1.22, 7.648, 9.262], [7.53, 5.58, 7.943], [8.826, 3.444, 6.728], [0.48, 1.343, 7.767], [0.002, 1.269, 6.208], [3.533, 9.895, 5.358], [2.53, 6.026, 10.832], [3.462, 3.5, 6.32], [7.404, 2.807, 6.257], [4.726, 8.61, 7.321], [8.807, 0.345, 8.768], [3.287, 2.171, 5.414], [4.52, 6.21, 12.553], [3.953, 1.818, 8.469], [1.603, 0.219, 14.418], [2.821, 0.724, 5.961], [2.365, 5.068, 13.218], [9.991, 2.781, 5.8], [3.462, 1.768, 10.002], [9.069, 2.975, 8.27], [5.963, 6.988, 12.771], [6.768, 6.92, 7.521], [9.789, 1.638, 8.827], [0.836, 6.633, 6.78], [2.131, 1.403, 13.478], [7.237, 9.408, 7.275], [3.488, 1.071, 12.593], [10.286, 1.797, 10.298], [10.485, 4.198, 13.623], [3.229, 7.18, 5.707], [1.272, 0.677, 5.446], [9.707, 7.107, 11.288], [7.958, 3.689, 14.06], [6.314, 8.581, 9.526], [1.136, 8.449, 19.27], [9.082, 4.935, 19.78], [9.513, 1.31, 19.744], [10.286, 4.874, 23.392], [2.229, 4.88, 23.431], [7.797, 3.132, 21.623], [1.352, 1.407, 16.44], [1.081, -0.376, 23.012], [9.991, 1.865, 15.69], [10.324, 3.124, 21.434], [2.23, 8.374, 23.431], [4.107, 3.576, 17.583], [5.031, 4.886, 23.373], [10.145, 9.906, 19.193], [3.662, 8.379, 21.896], [10.211, 3.169, 19.278], [2.459, 4.551, 18.186], [3.891, 8.326, 19.756], [5.032, 1.385, 23.374], [5.89, 1.322, 18.297], [10.323, 6.626, 21.435], [5.072, 6.631, 21.414], [6.421, 8.876, 19.306], [6.313, 4.881, 19.138], [8.914, 4.882, 21.919], [6.649, 1.467, 15.456], [8.914, 1.382, 21.918], [1.082, 6.627, 23.013], [7.799, 6.634, 21.623], [6.322, -0.366, 23.006], [5.031, 8.383, 23.37], [2.616, 8.388, 17.86], [1.083, 3.126, 23.013], [2.543, -0.374, 21.613], [5.071, 3.129, 21.418], [0.969, -0.036, 17.682], [6.469, 9.286, 16.685], [3.818, 4.969, 19.707], [6.324, 3.133, 23.006], [8.9, 3.296, 17.778], [4.442, 9.423, 14.998], [7.471, 4.884, 23.436], [3.882, 1.521, 19.847], [2.546, 3.129, 21.616], [10.286, 8.382, 23.39], [5.037, 0.393, 16.208], [7.113, 4.379, 16.424], [2.233, 1.375, 23.431], [8.732, 9.51, 17.789], [6.324, 6.634, 23.003], [1.267, 2.838, 17.912], [2.137, 2.779, 14.366], [5.299, 6.773, 19.205], [7.986, 5.189, 17.965], [1.832, 6.439, 18.007], [3.663, 1.378, 21.899], [7.474, 1.385, 23.441], [7.796, -0.365, 21.624], [5.132, 3.103, 19.142], [7.471, 8.385, 23.437], [3.662, 4.881, 21.898], [4.938, -0.161, 19.348], [2.543, 6.629, 21.612], [8.914, 8.384, 21.917], [9.209, 8.184, 19.855], [1.783, 8.166, 16.02], [1.067, 4.712, 19.627], [5.07, -0.368, 21.418], [10.291, 1.376, 23.387], [10.322, -0.378, 21.432], [10.632, 6.612, 19.373], [8.132, 2.732, 15.875], [2.607, 8.985, 14.452], [0.82, 4.243, 10.022], [3.918, 9.933, 17.72], [7.092, 7.08, 17.88], [4.363, 7.12, 17.459], [6.461, 0.83, 12.712], [4.89, 4.189, 14.927], [0.76, 6.544, 16.341], [4.696, 10.301, 10.658], [5.432, 7.865, 15.828], [9.72, 6.298, 17.547], [9.902, 10.123, 11.989], [9.154, 9.678, 14.979], [0.56, 8.604, 11.441]]}, "run_times": ["melt and quench of 2 cells with the learned potential PET-MAD, 64 runs (158 atoms): 4,064 to 5,571 s each on 4 vCPUs (AMD EPYC).", "r²SCAN relaxation, 126 runs (158 atoms): 115 to 1,168 s each on 16 vCPUs (AMD EPYC, Intel Xeon).", "HSE06 single point, 4 runs (158 atoms): 514 to 966 s each on 16 vCPUs (AMD EPYC, Intel Xeon)."]}